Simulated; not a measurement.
{"material": "RhSi on GaN(10-10)", "family": "contacts to nitride semiconductors", "design": {"semiconductor": "GaN", "face": "(10-10)", "contact": "RhSi"}, "name": "RhSi on GaN(10-10)", "semiconductor": "GaN", "semiconductor_face": "(10-10)", "contact": "RhSi", "contact_structure": "FeSi type", "contact_space_group": "P2_13", "spin": "none, so any magnetic order is left out", "terminating_element": null, "segregated_element": null, "method": "Periodic cells of alternating semiconductor and contact, each with two interfaces and its own orientation of the contact, which takes the strain. The learned potential PET-MAD chose each cell's endings and arrangement. Our DFT code then relaxed all but the semiconductor's middle in r²SCAN (PAW, 480 eV). A barrier joins r²SCAN's Fermi level to the bulk's HSE06 band edges through the electrostatic potential in that middle, with spin–orbit coupling in the valence edge. It and the interface energy are means of the cell's two interfaces. The interface energy is against the bulk semiconductor and the strained contact, whose strain energy is the learned potential's, at the chemical potentials given, which are in the middle of any range that is left free, and against the pure element for any added atoms. That with no reservoir has each cell at the potentials that favour it least, of those that the two crystals allow. A relaxation has settled once its forces are under 0.12 eV/Å and the next step promises under 0.03 eV, or once they are under 0.35 eV/Å and two steps have gained under 0.03 eV.", "check_against_measurements": {"summary": "This method failed its comparison with measurements on such contacts. Against published electron barriers of 13 contacts on GaN and AlN, it was 1.16 eV off (root mean square), though studies of n-type and p-type layers differ by more than that among themselves. Within one study, the difference between two contacts was 1.00 eV off, which is worse than the 0.42 eV of predicting none. AlGaN₂, BN, most compounds and interface energies are unchecked. That comparison came before the search was made to favour stoichiometric faces, and a rerun of most of its cases was still worse than predicting none. The calculated gaps of GaN and AlN are 3.15 and 5.61 eV, against a measured 3.43 (Liu et al., MRS Proceedings) and 6.02 (Physical Review B 82, 075208, 2010). So these values are this method's, and aren't known to be a real contact's.", "properties": {}}, "notes": ["with one cell, the barrier is that of the arrangement found, and another search could give a different one", "every interface is clean and at 0 K; the search lets the outer 3 to 4 Å of each crystal mix, which for a reactive metal can take up most or all of the contact, as that may be only 11 Å thick", "the search is short and can miss the lowest arrangement, and the barriers have no image lowering or band bending", "the k-mesh is shifted to leave out the zone's centre, so states at a band's very edge aren't sampled; a negative barrier means that the Fermi level lies in the band, and its size is rough", "VASP supplied the band edges' small steps from the k-mesh to the true extrema, and the spin–orbit shift", "in choosing the cells, any more or less N than a stoichiometric face has was priced at whichever end of the semiconductor's range of chemical potentials favours it least"], "electron_barrier_eV": 1.02, "hole_barrier_eV": 2.13, "hse06_band_gap_eV": 3.15, "interface_energy_J_per_m2": 1.67, "interface_energy_with_no_reservoir_J_per_m2": 1.67, "values_are": "means over the cells", "cells_without_a_result": 0, "barrier_standard_error_eV": 0.27, "barrier_standard_error_is": "from the 0.27 eV by which such a contact's cells usually scatter", "chemical_potentials_against_the_elements_eV": {"Ga": -0.65, "N": -0.65, "Rh": -0.81, "Si": -0.81}, "cells": [{"contact_face": "(100)", "contact_strains_percent": [4.6, -3.7], "area_angstrom2": 66.2, "formula": "Ga64N64Rh42Si42", "electron_barrier_eV": 1.02, "hole_barrier_eV": 2.13, "interface_energy_J_per_m2": 1.67, "rough_electron_barriers_at_the_semiconductors_upper_and_lower_faces_from_the_field_in_its_middle_eV": [1.07, 0.97], "k_mesh": [4, 4, 1], "largest_force_eV_per_angstrom": 0.058, "relaxation_settled": true, "thickest_mixed_layer_angstrom": 0.0, "contact_atoms": 84, "contact_atoms_over_3.6_angstrom_from_the_semiconductors": 60, "structure_from_the_learned_potential": {"lattice_angstrom": [[-6.377, 0.0, 0.0], [-3.188, -10.388, 0.0], [-1.476, -3.825, 39.345]], "species": ["Si", "Si", "Si", "Si", "Rh", "Si", "Rh", "Si", "Rh", "Rh", "Rh", "Si", "Si", "Rh", "Rh", "Si", "Rh", "Rh", "Si", "Si", "Si", "Ga", "Ga", "N", "N", "Ga", "N", "N", "Ga", "Ga", "N", "Ga", "N", "N", "Ga", "N", "Ga", "N", "Ga", "Ga", "N", "Ga", "N", "Ga", "N", "N", "N", "N", "Ga", "N", "Ga", "Ga", "Ga", "Ga", "N", "Ga", "N", "Ga", "N", "Ga", "N", "Ga", "N", "Ga", "N", "Ga", "N", "Ga", "N", "Ga", "N", "Ga", "N", "Ga", "N", "Ga", "N", "Ga", "N", "Ga", "N", "Ga", "N", "Ga", "N", "Ga", "N", "Ga", "N", "Ga", "N", "Ga", "N", "Ga", "N", "Ga", "N", "Ga", "N", "Ga", "N", "Ga", "N", "Ga", "N", "Ga", "N", "Ga", "N", "Ga", "N", "Ga", "N", "Ga", "N", "Ga", "N", "Ga", "Ga", "Ga", "Ga", "N", "N", "N", "N", "N", "Ga", "N", "Ga", "Ga", "Ga", "N", "N", "Ga", "N", "Ga", "N", "N", "Ga", "N", "Ga", "N", "Ga", "N", "Ga", "Ga", "N", "N", "Ga", "Si", "Si", "Si", "Rh", "Rh", "Si", "Rh", "Si", "Rh", "Rh", "Si", "Rh", "Rh", "Rh", "Si", "Si", "Rh", "Si", "Si", "Si", "Si", "Rh", "Rh", "Rh", "Rh", "Rh", "Rh", "Si", "Si", "Si", "Si", "Si", "Si", "Rh", "Rh", "Rh", "Rh", "Rh", "Rh", "Si", "Si", "Si", "Si", "Si", "Si", "Rh", "Rh", "Rh", "Rh", "Rh", "Rh", "Si", "Si", "Si", "Si", "Si", "Si", "Rh", "Rh", "Rh", "Rh", "Rh", "Rh"], "cartesian_positions_angstrom": [[-6.608, -2.306, -15.399], [-3.463, -5.89, -15.432], [-6.648, -9.302, -15.154], [-6.1, -5.262, -14.661], [-1.973, -4.143, -14.573], [-2.806, -8.618, -14.53], [-5.088, -7.63, -14.557], [-2.82, -1.76, -14.452], [-4.939, -0.649, -14.319], [-6.052, -3.14, -13.246], [-2.954, -6.554, -13.134], [-0.659, -0.912, -13.014], [-3.904, -4.22, -13.026], [-5.786, -9.921, -12.641], [-5.595, -5.818, -12.434], [-7.737, -4.826, -12.368], [-2.893, -9.265, -12.26], [-2.22, -2.541, -12.229], [-4.483, -1.96, -11.955], [-4.733, -7.871, -11.788], [-7.613, -7.507, -11.768], [-1.639, -0.022, -10.246], [-7.966, -10.273, -10.183], [-4.794, -1.886, -10.208], [-1.655, -1.962, -10.148], [-4.821, -5.231, -10.104], [-4.746, -7.239, -10.071], [-7.875, -7.153, -10.024], [-7.972, -5.165, -9.997], [-6.418, -2.563, -9.294], [-3.211, -9.771, -9.232], [-3.206, -2.582, -9.226], [-3.244, -4.561, -9.198], [-6.379, -9.762, -9.19], [-3.131, -7.838, -9.166], [-6.361, -4.523, -9.15], [-6.32, -7.838, -9.087], [-6.38, -1.967, -7.413], [-6.382, -0.022, -7.366], [-3.193, -0.025, -7.351], [-3.21, -1.973, -7.378], [-3.206, -5.199, -7.329], [-3.173, -7.155, -7.355], [-6.37, -5.182, -7.31], [-6.355, -7.141, -7.308], [-7.977, -9.753, -6.451], [-4.783, -9.758, -6.449], [-1.606, -4.554, -6.443], [-1.598, -2.594, -6.46], [-4.783, -4.551, -6.418], [-4.799, -2.595, -6.446], [-7.963, -7.797, -6.415], [-4.761, -7.803, -6.41], [-1.596, -5.19, -4.59], [-7.971, -7.147, -4.597], [-4.781, -5.194, -4.58], [-4.778, -7.15, -4.594], [-7.972, -10.389, -4.596], [-4.786, -1.956, -4.611], [-4.782, -10.392, -4.595], [-1.594, -1.96, -4.618], [-3.188, -7.789, -3.682], [-3.188, -9.746, -3.682], [-6.377, -7.789, -3.682], [-6.377, -9.746, -3.682], [-6.377, -2.595, -3.682], [-6.377, -4.552, -3.682], [-3.188, -2.595, -3.682], [-3.188, -4.552, -3.682], [-6.377, -5.192, -1.841], [-6.377, -7.148, -1.841], [-3.188, -5.192, -1.841], [-3.188, -7.148, -1.841], [-6.377, -10.386, -1.841], [-3.188, -1.955, -1.841], [-3.188, -10.386, -1.841], [-6.377, -1.955, -1.841], [-7.971, -7.789, -0.92], [-7.971, -9.746, -0.92], [-4.783, -7.789, -0.92], [-4.783, -9.746, -0.92], [-4.783, -2.595, -0.92], [-4.783, -4.552, -0.92], [-1.594, -2.595, -0.92], [-1.594, -4.552, -0.92], [-4.783, -5.192, 0.92], [-4.783, -7.148, 0.92], [-1.594, -5.192, 0.92], [-7.971, -7.148, 0.92], [-4.783, -10.386, 0.92], [-1.594, -1.955, 0.92], [-7.971, -10.386, 0.92], [-4.783, -1.955, 0.92], [-6.377, -7.789, 1.841], [-6.377, -9.746, 1.841], [-3.188, -7.789, 1.841], [-3.188, -9.746, 1.841], [-3.188, -2.595, 1.841], [-3.188, -4.552, 1.841], [-6.377, -2.595, 1.841], [-6.377, -4.552, 1.841], [-3.188, -5.192, 3.682], [-3.188, -7.148, 3.682], [-6.377, -5.192, 3.682], [-6.377, -7.148, 3.682], [-3.188, -10.386, 3.682], [-6.377, -1.955, 3.682], [-6.377, -10.386, 3.682], [-3.188, -1.955, 3.682], [-4.782, -7.786, 4.588], [-4.785, -9.742, 4.59], [-7.973, -7.789, 4.587], [-7.968, -9.746, 4.597], [-1.593, -2.597, 4.591], [-1.597, -4.554, 4.616], [-4.779, -2.594, 4.599], [-4.786, -4.552, 4.615], [-1.595, 0.001, 6.409], [-4.766, -0.003, 6.422], [-4.796, -5.187, 6.449], [-7.984, -5.19, 6.45], [-7.981, -7.144, 6.431], [-4.786, -7.142, 6.432], [-1.58, -1.957, 6.435], [-4.764, -1.962, 6.457], [-3.183, -9.735, 7.301], [-6.385, -7.791, 7.316], [-6.366, -9.748, 7.353], [-3.192, -7.781, 7.336], [-6.369, -2.602, 7.35], [-3.158, -2.597, 7.366], [-6.395, -4.552, 7.396], [-3.206, -4.555, 7.397], [-0.027, -0.008, 9.099], [-6.399, -7.125, 9.147], [-3.129, -0.008, 9.194], [-6.351, -1.956, 9.186], [-3.208, -7.135, 9.205], [-3.253, -5.187, 9.234], [-3.096, -1.957, 9.215], [-6.42, -5.182, 9.235], [-7.974, -9.766, 10.012], [-4.813, -7.813, 10.026], [-4.737, -9.737, 10.057], [-4.728, -2.479, 10.13], [-7.977, -7.75, 10.142], [-4.842, -4.5, 10.171], [-1.678, -4.537, 10.189], [-1.509, -2.55, 10.233], [-5.081, -0.017, 11.618], [-1.673, -4.94, 11.938], [-4.866, -4.385, 11.966], [-4.19, -10.092, 12.15], [-7.405, -7.104, 12.421], [-5.204, -7.937, 12.509], [-4.48, -2.039, 12.544], [-2.315, -1.578, 12.742], [-6.969, -3.106, 12.914], [-3.64, -6.134, 13.076], [-2.646, -8.548, 13.166], [-6.779, -9.735, 13.348], [-2.842, -3.696, 14.418], [-5.968, -0.479, 14.541], [-8.051, -6.145, 14.578], [-4.816, -9.668, 14.617], [-5.842, -7.257, 14.696], [-5.085, -2.8, 14.698], [-4.346, -5.507, 15.28], [-1.199, -2.18, 15.325], [-7.488, -9.097, 15.52], [-3.274, -7.94, 15.47], [-6.69, -4.451, 15.544], [-3.423, -1.085, 15.622], [-7.523, -6.908, 16.937], [-4.354, -3.568, 16.88], [-1.129, 0.014, 16.89], [-5.31, -7.98, 16.961], [-2.203, -4.555, 16.944], [-5.372, -1.091, 16.95], [-5.969, -5.124, 17.823], [-2.725, -1.674, 17.818], [-2.75, -8.582, 17.804], [-6.859, -9.671, 17.867], [-3.7, -6.253, 17.858], [-6.868, -2.747, 17.888], [-5.922, -7.241, 19.243], [-2.748, -3.808, 19.231], [-5.914, -0.312, 19.214], [-4.911, -9.678, 19.279], [-8.115, -6.186, 19.293], [-4.914, -2.766, 19.295], [-7.516, -9.065, 20.14], [-4.323, -5.599, 20.163], [-1.136, -2.157, 20.163], [-3.407, -7.973, 20.199], [-6.572, -4.49, 20.219], [-3.396, -1.07, 20.169], [-7.548, -6.934, 21.533], [-4.31, -3.458, 21.612], [-1.17, -0.072, 21.524], [-5.361, -7.966, 21.605], [-2.145, -4.491, 21.674], [-5.349, -1.103, 21.615], [-5.914, -5.09, 22.544], [-2.759, -1.7, 22.52], [-2.77, -8.598, 22.457], [-6.877, -9.683, 22.458], [-3.674, -6.196, 22.519], [-6.868, -2.81, 22.566], [-5.934, -7.192, 23.825], [-2.726, -3.847, 24.032], [-5.942, -0.339, 23.82]]}, "structure_relaxed_in_r2scan": {"lattice_angstrom": [[-6.377, 0.0, 0.0], [-3.188, -10.388, 0.0], [-1.515, -3.852, 39.307]], "species": ["Si", "Si", "Si", "Si", "Rh", "Si", "Rh", "Si", "Rh", "Rh", "Rh", "Si", "Si", "Rh", "Rh", "Si", "Rh", "Rh", "Si", "Si", "Si", "Ga", "Ga", "N", "N", "Ga", "N", "N", "Ga", "Ga", "N", "Ga", "N", "N", "Ga", "N", "Ga", "N", "Ga", "Ga", "N", "Ga", "N", "Ga", "N", "N", "N", "N", "Ga", "N", "Ga", "Ga", "Ga", "Ga", "N", "Ga", "N", "Ga", "N", "Ga", "N", "Ga", "N", "Ga", "N", "Ga", "N", "Ga", "N", "Ga", "N", "Ga", "N", "Ga", "N", "Ga", "N", "Ga", "N", "Ga", "N", "Ga", "N", "Ga", "N", "Ga", "N", "Ga", "N", "Ga", "N", "Ga", "N", "Ga", "N", "Ga", "N", "Ga", "N", "Ga", "N", "Ga", "N", "Ga", "N", "Ga", "N", "Ga", "N", "Ga", "N", "Ga", "N", "Ga", "N", "Ga", "N", "Ga", "Ga", "Ga", "Ga", "N", "N", "N", "N", "N", "Ga", "N", "Ga", "Ga", "Ga", "N", "N", "Ga", "N", "Ga", "N", "N", "Ga", "N", "Ga", "N", "Ga", "N", "Ga", "Ga", "N", "N", "Ga", "Si", "Si", "Si", "Rh", "Rh", "Si", "Rh", "Si", "Rh", "Rh", "Si", "Rh", "Rh", "Rh", "Si", "Si", "Rh", "Si", "Si", "Si", "Si", "Rh", "Rh", "Rh", "Rh", "Rh", "Rh", "Si", "Si", "Si", "Si", "Si", "Si", "Rh", "Rh", "Rh", "Rh", "Rh", "Rh", "Si", "Si", "Si", "Si", "Si", "Si", "Rh", "Rh", "Rh", "Rh", "Rh", "Rh", "Si", "Si", "Si", "Si", "Si", "Si", "Rh", "Rh", "Rh", "Rh", "Rh", "Rh"], "cartesian_positions_angstrom": [[-6.576, -2.325, -15.37], [-3.433, -5.866, -15.404], [-6.592, -9.337, -15.145], [-6.064, -5.262, -14.642], [-1.933, -4.106, -14.544], [-2.758, -8.597, -14.526], [-5.077, -7.662, -14.54], [-2.771, -1.772, -14.437], [-4.874, -0.671, -14.242], [-6.022, -3.175, -13.227], [-2.953, -6.568, -13.14], [-0.631, -0.924, -12.995], [-3.875, -4.252, -12.997], [-5.723, -9.945, -12.595], [-5.592, -5.849, -12.417], [-7.721, -4.858, -12.37], [-2.86, -9.258, -12.254], [-2.157, -2.57, -12.164], [-4.418, -1.945, -11.99], [-4.725, -7.884, -11.788], [-7.61, -7.462, -11.768], [-1.646, -0.006, -10.22], [-7.978, -10.242, -10.217], [-4.781, -1.857, -10.226], [-1.65, -1.946, -10.108], [-4.823, -5.242, -10.129], [-4.736, -7.244, -10.054], [-7.872, -7.119, -10.008], [-7.979, -5.124, -10.014], [-6.396, -2.55, -9.306], [-3.213, -9.755, -9.208], [-3.219, -2.567, -9.227], [-3.26, -4.544, -9.195], [-6.398, -9.745, -9.179], [-3.122, -7.824, -9.166], [-6.352, -4.506, -9.157], [-6.321, -7.82, -9.09], [-6.374, -1.96, -7.41], [-6.38, -0.012, -7.372], [-3.201, -0.014, -7.357], [-3.213, -1.963, -7.368], [-3.21, -5.191, -7.342], [-3.171, -7.146, -7.34], [-6.371, -5.172, -7.328], [-6.353, -7.13, -7.299], [-7.979, -9.745, -6.438], [-4.785, -9.753, -6.444], [-1.606, -4.545, -6.445], [-1.596, -2.588, -6.47], [-4.785, -4.545, -6.415], [-4.8, -2.592, -6.446], [-7.96, -7.79, -6.416], [-4.761, -7.799, -6.415], [-1.596, -5.186, -4.599], [-7.97, -7.142, -4.588], [-4.782, -5.193, -4.586], [-4.778, -7.147, -4.587], [-7.973, -10.388, -4.599], [-4.786, -1.954, -4.603], [-4.782, -10.391, -4.601], [-1.594, -1.959, -4.616], [-3.188, -7.789, -3.682], [-3.188, -9.746, -3.682], [-6.377, -7.789, -3.682], [-6.377, -9.746, -3.682], [-6.377, -2.595, -3.682], [-6.377, -4.552, -3.682], [-3.188, -2.595, -3.682], [-3.188, -4.552, -3.682], [-6.377, -5.192, -1.841], [-6.377, -7.148, -1.841], [-3.188, -5.192, -1.841], [-3.188, -7.148, -1.841], [-6.377, -10.386, -1.841], [-3.188, -1.955, -1.841], [-3.188, -10.386, -1.841], [-6.377, -1.955, -1.841], [-7.971, -7.789, -0.92], [-7.971, -9.746, -0.92], [-4.783, -7.789, -0.92], [-4.783, -9.746, -0.92], [-4.783, -2.595, -0.92], [-4.783, -4.552, -0.92], [-1.594, -2.595, -0.92], [-1.594, -4.552, -0.92], [-4.783, -5.192, 0.92], [-4.783, -7.148, 0.92], [-1.594, -5.192, 0.92], [-7.971, -7.148, 0.92], [-4.783, -10.386, 0.92], [-1.594, -1.955, 0.92], [-7.971, -10.386, 0.92], [-4.783, -1.955, 0.92], [-6.377, -7.789, 1.841], [-6.377, -9.746, 1.841], [-3.188, -7.789, 1.841], [-3.188, -9.746, 1.841], [-3.188, -2.595, 1.841], [-3.188, -4.552, 1.841], [-6.377, -2.595, 1.841], [-6.377, -4.552, 1.841], [-3.188, -5.192, 3.682], [-3.188, -7.148, 3.682], [-6.377, -5.192, 3.682], [-6.377, -7.148, 3.682], [-3.188, -10.386, 3.682], [-6.377, -1.955, 3.682], [-6.377, -10.386, 3.682], [-3.188, -1.955, 3.682], [-4.782, -7.786, 4.591], [-4.785, -9.74, 4.584], [-7.974, -7.789, 4.591], [-7.967, -9.744, 4.588], [-1.593, -2.597, 4.6], [-1.597, -4.552, 4.611], [-4.779, -2.594, 4.608], [-4.786, -4.55, 4.611], [-1.598, 0.002, 6.413], [-4.766, -0.004, 6.422], [-4.798, -5.186, 6.457], [-7.987, -5.188, 6.457], [-7.989, -7.14, 6.422], [-4.79, -7.14, 6.423], [-1.578, -1.955, 6.437], [-4.759, -1.96, 6.459], [-3.181, -9.733, 7.285], [-6.392, -7.787, 7.315], [-6.371, -9.744, 7.344], [-3.199, -7.781, 7.341], [-6.366, -2.599, 7.367], [-3.153, -2.594, 7.387], [-6.397, -4.548, 7.396], [-3.206, -4.55, 7.396], [-0.027, -0.005, 9.092], [-6.413, -7.114, 9.122], [-3.136, -0.004, 9.199], [-6.334, -1.952, 9.197], [-3.223, -7.131, 9.191], [-3.25, -5.188, 9.241], [-3.08, -1.95, 9.229], [-6.426, -5.176, 9.246], [-7.986, -9.748, 10.01], [-4.836, -7.807, 10.029], [-4.737, -9.729, 10.016], [-4.709, -2.478, 10.152], [-7.987, -7.733, 10.133], [-4.836, -4.507, 10.176], [-1.684, -4.534, 10.194], [-1.486, -2.54, 10.285], [-5.106, 0.017, 11.624], [-1.649, -4.968, 11.947], [-4.861, -4.386, 11.983], [-4.197, -10.137, 12.136], [-7.423, -7.142, 12.417], [-5.217, -7.967, 12.471], [-4.459, -1.979, 12.555], [-2.28, -1.609, 12.909], [-6.918, -3.129, 12.871], [-3.632, -6.173, 13.071], [-2.687, -8.561, 13.194], [-6.756, -9.75, 13.341], [-2.827, -3.746, 14.344], [-5.936, -0.474, 14.524], [-8.067, -6.174, 14.563], [-4.807, -9.676, 14.634], [-5.865, -7.291, 14.664], [-5.083, -2.825, 14.674], [-4.346, -5.548, 15.292], [-1.173, -2.214, 15.33], [-7.513, -9.1, 15.497], [-3.313, -7.926, 15.499], [-6.674, -4.501, 15.506], [-3.409, -1.12, 15.553], [-7.512, -6.883, 16.917], [-4.318, -3.564, 16.842], [-1.122, 0.005, 16.876], [-5.322, -7.994, 16.957], [-2.162, -4.54, 16.964], [-5.364, -1.092, 16.926], [-5.94, -5.148, 17.805], [-2.719, -1.694, 17.788], [-2.739, -8.598, 17.801], [-6.879, -9.706, 17.81], [-3.692, -6.246, 17.846], [-6.868, -2.776, 17.838], [-5.919, -7.31, 19.234], [-2.74, -3.835, 19.244], [-5.914, -0.387, 19.216], [-4.907, -9.709, 19.262], [-8.094, -6.203, 19.278], [-4.909, -2.79, 19.293], [-7.507, -9.088, 20.114], [-4.316, -5.616, 20.144], [-1.114, -2.166, 20.141], [-3.372, -7.996, 20.152], [-6.538, -4.504, 20.173], [-3.36, -1.082, 20.138], [-7.541, -6.901, 21.536], [-4.304, -3.458, 21.622], [-1.17, -0.051, 21.534], [-5.358, -7.997, 21.584], [-2.138, -4.521, 21.651], [-5.343, -1.121, 21.608], [-5.927, -5.112, 22.532], [-2.764, -1.703, 22.514], [-2.774, -8.592, 22.444], [-6.903, -9.709, 22.438], [-3.699, -6.206, 22.486], [-6.878, -2.834, 22.54], [-5.939, -7.246, 23.805], [-2.681, -3.89, 24.023], [-5.948, -0.358, 23.796]]}}], "run_times": ["structure search with the learned potential PET-MAD (212 atoms): 1,034 s on 16 vCPUs (AMD EPYC).", "r²SCAN relaxation in our DFT code (212 atoms): 342 s on 16 vCPUs (AMD EPYC).", "r²SCAN single point in our DFT code (212 atoms): 2,633 s on 16 vCPUs (AMD EPYC)."]}